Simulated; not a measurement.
{"formula": "CsCoRuF6", "space_group": "P-1", "property": "magnetic ordering temperature, exchange couplings and magnons", "method": {"name": "r²SCAN+U (U = 2.3 eV on Co) fit to collinear orders' energies, with a classical Monte Carlo", "program": "The DFT code and UppASD 6.0.2", "known_error": "On oxides and fluorides with a U it was mostly too low, and came within a quarter of the measured ordering temperature for 7 of 9 in our first test but only 1 of 11 in a second, where it gave 0.1 to 2 times the measured one, and it was far too high for a ferromagnetic iodide."}, "notes": ["These values belong to the calculated collinear order, which may well not be the real one, and another order would have others.", "The couplings are from the energies of collinear orders, with the relaxed crystal held. 25 runs were made, in cells of up to 36 atoms. The k-meshes have 32 to 64 points.", "The model leaves out anisotropy, which can hold a collinear order against a small gain.", "The Curie–Weiss temperature is much rougher than an ordering temperature, and can have the wrong sign where couplings compete.", "A coupling's neighbours are the number of such pairs that an atom of its first site has, on average.", "With a U the couplings and magnons may still be too strong. Classical spins order too low, which can hide that in the temperature.", "An element's sites are numbered as they come in the structure.", "The remaining notes are on the crystal's structure and ground state.", "The crystal's structure is within 0.1 Å of space group C2/m.", "r²SCAN+U can choose the wrong magnetic order, or give one to a crystal that really has none.", "With a U, an order of the d orbitals can distort a crystal far more than it really does."], "caution": "Some of these results are doubtful; see the notes after them.", "values": {"curie_temperature_K": null, "mean_field_temperature_K": null, "curie_weiss_temperature_K": -34, "model_keeps_the_order": false, "magnon_bandwidth_meV": null, "mean_spins_with_what_they_induce_μB": {"Co1": 3.0, "Co2": 3.0, "Ru2": 1.0, "Ru1": 1.0}, "chief_couplings": [{"pair": "Co1–Co2", "distance_Å": 3.69, "neighbours": 2, "spins": "parallel", "J_meV": -2.41}, {"pair": "Co1–Ru2", "distance_Å": 3.71, "neighbours": 2, "spins": "opposed", "J_meV": -1.84}, {"pair": "Co1–Ru1", "distance_Å": 3.71, "neighbours": 2, "spins": "opposed", "J_meV": -2.01}, {"pair": "Co2–Ru2", "distance_Å": 3.72, "neighbours": 2, "spins": "opposed", "J_meV": -2.1}, {"pair": "Ru2–Ru1", "distance_Å": 3.72, "neighbours": 2, "spins": "parallel", "J_meV": -0.76}, {"pair": "Co2–Ru1", "distance_Å": 3.73, "neighbours": 2, "spins": "opposed", "J_meV": -1.06}]}, "structure": {"cell": {"a": 7.388, "b": 7.417, "c": 7.42, "alpha": 60.23, "beta": 60.54, "gamma": 60.37}, "sites": [["Cs", "2i", 0.3796, 0.3702, 0.3677], ["Co", "1a", 0, 0, 0], ["Co", "1d", 0.5, 0, 0], ["Ru", "1b", 0, 0, 0.5], ["Ru", "1c", 0, 0.5, 0], ["F", "2i", 0.0625, 0.6715, 0.0851], ["F", "2i", 0.0656, 0.0827, 0.6713], ["F", "2i", 0.0905, 0.671, 0.6715], ["F", "2i", 0.3169, 0.93, 0.3271], ["F", "2i", 0.3175, 0.3275, 0.9319], ["F", "2i", 0.3187, 0.9288, 0.9327]], "relaxed_in": "r²SCAN+U (U = 2.3 eV on Co)", "starting_structure": "a calculated one from the Alexandria database"}, "ground_state": {"method": "r²SCAN+U", "program": "dft", "energy_above_hull_meV_per_atom": 30, "magnetic_order": "ferrimagnetic", "kind_of_order_is_decided_in_this_method": false}, "notes_on_the_results": {"notes": ["They are fitted to E = −Σ J e·e over pairs of unit vectors, so a positive J favours parallel spins. There are 7 couplings, out to 6.4 Å, which take in those of longer bonds. Of the couplings, 1 is too small to tell from none, and taken as none. The fit has no separate term for one bond within that reach, at 6.40 Å, so its coupling is either missing or taken in by others. The fit misses the energies by 0.14 meV per spin, where those energies span 7.6 meV per spin. So large a misfit could hide weak couplings that matter, so the results are rough.", "All of one atom's couplings add up to: Co1 +2.89, Co2 +1.51, Ru2 +6.37, Ru1 +4.64 meV. In such a sum each counts as positive where it favours this order. In the model, parallel spins lie 7.0 meV per spin above this order, with the structure held.", "Cooled in UppASD, the model ends in a spiral or canted state, 0.33 meV per spin below this order. That gain is 14.6% of the cooled state's energy. In that state the Co1–Co2 pairs at 3.69 Å that are parallel in this order have a mean cosine of −0.53, and the Co1–Ru2 pairs at 3.71 Å that are opposed in this order have a mean cosine of +0.01.", "In a classical Monte Carlo (UppASD) the cooled state orders at 3.0 K, against 21 K in mean field. Since that state isn't the collinear order that was calculated, neither of its temperatures is given as a value. In a ferrimagnet the Curie–Weiss temperature describes only the susceptibility far above the transition, and says little about the transition itself.", "With the same couplings, quantum spins that all had one S would have mean-field and Curie–Weiss temperatures (S + 1)/S times as large as these classical ones. But the model's moments differ in size, and if the real spins do too, no such factor holds.", "The remaining notes are on the crystal's structure and ground state.", "The crystal's relaxation began in space group Imma with 18 atoms in the primitive cell, and didn't keep that symmetry.", "The magnetic order is undecided, since the lowest states are too close to rank with confidence.", "The crystal has moments on Ru, which has no U, and in our tests on such compounds the gap in r²SCAN+U was typically a third of HSE06's.", "The ground state leaves out spin–orbit coupling, which is strong on Ru, and can change or remove the moments, and with them the order and any gap."]}, "run_times": {"this_property": ["r²SCAN+U single point, 25 runs (spin-polarised): from 29 s (18 atoms, 4×4×4 k-mesh) to 2.6 min (36 atoms, 32 k-points) on 16 vCPUs (Intel Xeon), summing to 29 min.", "UppASD, classical Heisenberg Monte Carlo temperature scan with the model's ground state (4 spins and 12 couplings per cell, supercells of some thousands of spins): 24 s on 16 vCPUs (AMD EPYC).", "Together these used 7.7 vCPU-hours."]}}